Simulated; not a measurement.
{"formula": "Sc2Ni4Zn3", "space_group": "Cmce", "property": "electric field gradients and quadrupole couplings", "method": {"name": "r²SCAN", "program": "our DFT code", "known_error": "In our tests on 74 crystals, 83 quadrupole couplings of various elements lay typically 10% from the measured ones, and within 25% four times in five, though small ones can be far off."}, "notes": ["The gradients are for atoms at rest. Vzz is the tensor's principal value of largest size. A coupling is the size of eQVzz/h, for the isotope's tabulated quadrupole moment Q (Stone, IAEA, INDC(NDS)-0833, 2021). A site's number counts its element's sites in the structure's order."], "caution": "Some of these results are doubtful; see the notes after them.", "structure": {"cell": {"a": 5.088, "b": 14.697, "c": 6.73}, "sites": [["Sc", "8f", 0, 0.1032, 0.4097], ["Ni", "8e", 0.25, 0.4276, 0.25], ["Ni", "8f", 0, 0.1653, 0.0171], ["Zn", "4a", 0, 0, 0], ["Zn", "8e", 0.25, 0.2631, 0.25]], "relaxed_in": "r²SCAN", "starting_structure": "a calculated one from the Alexandria database"}, "values": {"sites": {"Sc": {"Vzz_1e21_V_per_m2": 2.56, "asymmetry": 0.09, "Vzz_axis": "at 67° to its shortest bond (to Ni)", "isotope": "45Sc", "quadrupole_coupling_size_MHz": 13.6, "highest_NQR_line_MHz": 2.91}, "Ni1": {"Vzz_1e21_V_per_m2": 4.37, "asymmetry": 0.39, "isotope": "61Ni", "quadrupole_coupling_size_MHz": 17.1, "highest_NQR_line_MHz": 8.77}, "Ni2": {"Vzz_1e21_V_per_m2": -1.95, "asymmetry": 0.4, "isotope": "61Ni", "quadrupole_coupling_size_MHz": 7.64, "highest_NQR_line_MHz": 3.92}, "Zn1": {"Vzz_1e21_V_per_m2": -4.69, "asymmetry": 0.41, "isotope": "67Zn", "quadrupole_coupling_size_MHz": 13.8, "highest_NQR_line_MHz": 4.02}, "Zn2": {"Vzz_1e21_V_per_m2": -2.56, "asymmetry": 0.55, "isotope": "67Zn", "quadrupole_coupling_size_MHz": 7.56, "highest_NQR_line_MHz": 2.15}}}, "ground_state": {"method": "r²SCAN", "program": "our DFT code", "energy_above_hull_meV_per_atom": 53, "magnetic_order": "none"}, "notes_on_the_results": {"notes": ["Among the atoms of Sc, Vzz lies along 2 different directions.", "The gradient at Ni1 and Ni2 is less sure than the known error says. In our repeats of gradients over 0.3 × 10²¹ V/m² that passed our other checks, our DFT code's and VASP's sizes differed by over a quarter at 17 of 48 sites of Ni and 12 of 44 of Ir, against 4% of all others.", "At Ni1, Ni2, Zn1 and Zn2, a coarser mesh of k-points may change the gradient by up to a quarter, or by 0.04 × 10²¹ V/m² where it is small."]}, "run_times": {"this_property": ["Our DFT code, r²SCAN single point with electric field gradients, 2 runs (18 atoms): 15 s (420 k-points) and 75 s (756 k-points) on 16 vCPUs."]}}